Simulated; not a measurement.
{"formula": "Hf3TiIn2C2", "space_group": "P3m1", "property": "orbital make-up of the electronic states", "method": {"name": "r²SCAN, with Löwdin's projections of the states", "program": "our DFT code", "known_error": "In our tests on 61 crystals, our DFT code and VASP agreed within 0.05 eV on a centre and 1 point on a share nine times in ten, but another choice of orbitals often changes a share by 10 to 60% of itself, and typically moves a centre by 0.1 eV, or by 0.3 for an early metal's d and 0.7 for a metal's p."}, "notes": ["Our DFT code projects the states on free atoms' orbitals, made orthogonal by Löwdin's method, and our own script averages over energy, so counts and shares are approximate.", "A shell's centre is the mean energy of the middle 80% of its filled states, over all its element's atoms, and its marks are the means around their 10% and 90% points. Its count includes its share of the bonds, so a formally empty shell has one too.", "Energies are from the Fermi level, and states are counted down to −17 eV. A shell may have gaps between its marks, so its centre is a mean and needn't be a level. Weight in a distant band can pull a mark far out, and the centre too.", "Densities of states are of both spins, and are converged to about 5%, except beside narrow peaks and in dips. Those at the Fermi level are averaged over about 0.1 eV, so beside a steep edge they take in its tail.", "The rest of the states lies in shells that aren't named, such as most elements' outer s, or in no orbital, as between the atoms. Most metals' empty p shells aren't projected on, so their neighbours' counts and shares take in part of that weight.", "These states are calculated without spin–orbit coupling, which would split Hf 5d and In 5p."], "values": {"filled_shells": {"Hf 5d": {"electrons_per_atom": 2.9, "centre_eV": -2.78, "lower_mark_eV": null, "upper_mark_eV": -0.6}, "Ti 3d": {"electrons_per_atom": 2.8, "centre_eV": -2.11, "lower_mark_eV": -5.9, "upper_mark_eV": -0.4}, "In 5s": {"electrons_per_atom": 1.2, "centre_eV": -5.4, "lower_mark_eV": -8.1, "upper_mark_eV": -2.2}, "In 5p": {"electrons_per_atom": 2.3, "centre_eV": -2.6, "lower_mark_eV": null, "upper_mark_eV": -0.8}, "C 2p": {"electrons_per_atom": 3.3, "centre_eV": -3.58, "lower_mark_eV": -5.1, "upper_mark_eV": -2.4}}, "states_at_the_fermi_level_per_eV_per_atom": 0.25, "mean_states_per_eV_per_atom_in_ranges_from_the_fermi_level": {"−1.5 to 0 eV": 0.57, "−0.3 to 0 eV": 0.28, "0 to 0.3 eV": 0.24, "0 to 1.5 eV": 0.39}, "shares_at_the_fermi_level_percent": {"Hf 5d": 53, "Ti 3d": 27, "In 5p": 10, "In 5s": 3, "C 2p": 3, "the rest": 4}, "states_at_the_fermi_level_per_eV_per_atom_of_its_element": {"Hf 5d": 0.35, "Ti 3d": 0.53, "In 5s": 0.029, "In 5p": 0.1, "C 2p": 0.026}}, "structure": {"cell": {"a": 3.274, "c": 14.627}, "sites": [["Hf", "1a", 0, 0, 0], ["Hf", "1a", 0, 0, 0.3413], ["Hf", "1b", "1/3", "2/3", 0.5092], ["Ti", "1b", "1/3", "2/3", 0.8426], ["In", "1a", 0, 0, 0.6806], ["In", "1b", "1/3", "2/3", 0.1707], ["C", "1c", "2/3", "1/3", 0.425], ["C", "1c", "2/3", "1/3", 0.9156]], "relaxed_in": "r²SCAN", "starting_structure": "a calculated one, made by putting other elements into a structure from the Materials Project or the Crystallography Open Database and relaxing it with the learned potential PET-OMat"}, "ground_state": {"method": "r²SCAN", "program": "our DFT code", "energy_above_hull_meV_per_atom": 16, "magnetic_order": "none"}, "notes_on_the_results": {"notes": ["Part of Hf 5d lies far down, among the s bands, which pull its lower mark down to −8.1 eV, so that isn't given as a value.", "Part of In 5p lies far down, among the s bands, which pull its lower mark down to −6.8 eV, so that isn't given as a value.", "Within 1.5 eV of the Fermi level the density of states, per eV and atom and averaged over about 0.1 eV, is highest (0.87) at −1.35 eV. It stays above half of that from −1.93 to −0.43 eV, which reaches beyond those 1.5 eV. Within 1.5 eV of the Fermi level it is lowest (0.24) at +0.15 eV."]}, "run_times": {"this_property": ["Our DFT code, r²SCAN single point with density of states (8 atoms, 432 k-points, 2,645-point k-mesh for the density of states): 30 s on 16 vCPUs (AMD EPYC)."]}}